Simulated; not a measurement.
{"film": "amorphous In–Ga oxide (In:Ga = 1:1)", "defect": "one added O", "series": "Added O atoms in amorphous In–Ga oxide (In:Ga = 1:1), from site to site", "method": "Plane-wave PAW DFT in our DFT code, at the one k-point (¼, ¼, ¼) and at the film's own fixed lattice. r²SCAN found the structures, with the middle of a smooth cutoff at 330 eV in the searches and then at 540 eV. HSE06, DD-PBE0 and HISS are single points at those structures, at 510 eV. DD-PBE0 has 1/ε∞ = 0.275 of exact exchange, by the film's calculated ε∞, and HISS is a double range-separated hybrid. An even number of electrons was relaxed without spin, and then tested for a lower magnetic state in r²SCAN, but in the hybrids only at a peroxide's saddles with a narrow gap. \"HSE06, relaxed\" is no single point, but has each structure converged again in HSE06. At each charge DFT relaxed starting structures about the site. Where a first round of those gave a form of the wanted sort, with an even number of electrons, a learned potential proposed more. The lowest form of that sort was taken, which needn't be the lowest in the cell. Where hops were searched, it then settled, step by step, into any lower minimum that it reaches with its charge kept, either over less than 0.2 eV or, if that minimum is no hop away, by a way no higher than its lowest hop. The film wasn't annealed about it. At −2 the added O is an oxide ion like the rest, and is taken to be the one that is left over when all O are matched to the perfect film's sites by the least movement. At 0 two O are bonded, as a peroxide. The first starts lay within about 3.5 Å of the chosen O, and were followed wherever they relaxed to. The charge −1, which has one hole within 4.2 Å of the added O, was searched from their forms. A single hole counts as trapped if two atoms have at least 0.45 of its spin in r²SCAN, by Hirshfeld's moments. r²SCAN tends to spread a hole, and to distort the film too little about it. It may find none where a hybrid would, and the hybrids' single points may bind one too weakly. That, or a missed form, would make the correlation energy U too low. So a hole was also relaxed in HSE06 directly, with the metals pushed back from one O near the defect, and the spin set there. It began from r²SCAN's lowest minimum, or from the form with no hole, and r²SCAN's starts may include its result. In \"HSE06, relaxed\", levels and comparisons between sites take the lower of the two forms, unless that hole went over 4.2 Å away. Where it's over 0.1 eV the lower, those comparisons leave out the other methods' values that involve this charge, as a film's means always do. They leave out those values in every method where HSE06's hole didn't stay at the defect, and r²SCAN's lies over 0.2 eV above one that spread or went elsewhere. A formation energy has the Fermi level at the same method's conduction edge, counts O from ½O₂ at rest, and has Kumagai and Oba's correction for a charge's images. A level (q/q′) is the Fermi level at which those charges' lowest forms tie. Unless they say otherwise, levels are counted from the same method's conduction edge in the perfect cell, with its atoms at rest, so a positive one is in the band. The valence edge is that cell's highest filled level, and a level under it means that the holes would rather be in the band. Two charges' forms may lie at different places, and what is calculated from both then includes the energy of that move. The edges are from a 2×2×2 mesh through Γ. Electrons that spread over more than a quarter of the atoms are the band's, and give no value. Atoms' charges and spins, lengths and harmonic wavenumbers are r²SCAN's, the last with all but the defect's own atoms held. A free energy adds the ideal gases, those atoms' modes and an O₂'s spin states, less the chosen O's three modes for each O of the film that those atoms include or replace, and no other change in the film's vibrations or edges. To see whether the glass itself had relaxed, each of r²SCAN's forms was undone and relaxed, which can miss a gain. A form one hop away wasn't, and may include one. It's the end of a hop that was recorded, and others may end lower. In, Ga and Zn count as bonded to O, F or N within 2.65, 2.35 and 2.5 Å, and to Cl within 0.35 more. Two anions are bonded within 2.1 Å, or 2.3 with Cl. A metal's count of O leaves out an added O₂. Its bond to O is broken or made if it passes that length by 0.15 Å on both sides. Coordinates are in Å from the middle of the defect's anions, or from the O that has most of a lone hole, as are a form's distances to the chosen site and to other forms. The film's change leaves out any atom that is added or taken out, with its bonds.", "film's_making": "The film is modelled by 8 cubic, periodic and stoichiometric cells of 180 atoms, with no surface and no hydrogen of their own. A learned potential cooled each from a melt, at 10 K/ps from 1,900 to 700 K, at no pressure. r²SCAN relaxed the cells to zero pressure, though a cube keeps a shear stress of about 1 GPa, and aged them: it put a vacancy (neutral, and +2) or a proton at each O, or a hydride beside each metal atom, relaxed, undid that and relaxed again, and kept any form that was over 0.04 eV lower with no O–O or metal–metal bond. A wider search can still find lower ones. A sputtered or ALD film isn't made so, and its structure may differ.", "known_errors": "At 30 sites of ten such defects in three compositions, r²SCAN's search was repeated with up to twice the starts and other random shakes. Of their 55 forms, 51 kept their energy within 0.05 eV. The other four differed by 0.3 to 0.5 eV (20 to 35% of r²SCAN's mean gap), two each way, so a search can miss a lower form. In cells four times as large, relaxed again in r²SCAN at the lower cutoff and with no new search, 55 formation energies moved by 0.13 eV, and 39 levels by 0.12 (root mean squares; both about 9% of that gap). Those of charged added O, of two holes and of two trapped electrons moved by up to 0.5. At the same structures, 16 r²SCAN levels differed in VASP by 0.04 eV, and 47 formation energies by 0.08 (root mean squares; 3 and 6% of that gap). From each method's conduction edge, 27 two-electron levels of added O, and of N, F or Cl in an O's place, lay on average 0.60 eV higher in r²SCAN than in the RPA with G₀W₀'s edge, and 0.42 higher in HSE06 (20 and 14% of G₀W₀'s gap). DD-PBE0's and HISS's differed from the RPA's by 2 and 4% of it (root mean squares).", "lab_check": "No energy or level of this defect in an amorphous film was compared with a measurement, so those and their trends with composition are unchecked. We found no sound measured energy of a peroxide of In, Ga or Zn. In crystals, the enthalpies of making Li₂O₂, SrO₂ and BaO₂ from their metals' oxides and O₂ were compared with measured ones, at 298 K and with r²SCAN's harmonic modes. HSE06's were too high by 0.29 eV for each added O (a root mean square; 49% of their size), which misses our bar of 0.2 eV, DD-PBE0's by 49%, HISS's by 41% and r²SCAN's by 27%. HSE06's changes between metals were off by 17% of the measured changes, within our bar of 50%. HSE06's gap of amorphous InGaZnO₄ is 21% under measured ones, and DD-PBE0's and HISS's are 8 to 9% over.", "cell": {"atoms": "In36 Ga36 O108", "side_Å": 13.16, "film's_density_g/cm³": 6.02}, "site": "cell 8, site 169, an O that was chosen at random, apart from its cell's others", "cell's_gap_eV": {"r²SCAN": 1.48, "HSE06": 2.55, "DD-PBE0": 3.5, "HISS": 3.57, "HSE06, relaxed": 2.63}, "calculated_static_permittivity_in_the_correction": 12.9, "charges": [{"charge": "0", "starting_structures": "48", "it_is": "a peroxide ion", "bonds": ["O–O at 1.478 Å"], "its_anions": [{"atom": "O", "its_metals_(and_how_many_O_each_has)": "Ga at 1.90 Å (5 O), In at 2.18 Å (6 O), In at 2.53 Å (6 O)", "Bader_charge_e": -0.76}, {"atom": "O", "its_metals_(and_how_many_O_each_has)": "In at 2.13 Å (6 O), In at 2.43 Å (5 O)", "Bader_charge_e": -0.66}], "from_the_chosen_site_Å": 3.63, "film's_change": {"furthest_move": "In by 0.57 Å", "move_over_0.5_Å": "1 In", "bonds_broken": "2 In–O", "bonds_made": "1 In–O"}, "atoms_within_3.5_Å_xyz": "O 0.16 0.71 0.13; O -0.16 -0.71 -0.13; Ga -1.32 1.79 0.61; In 1.84 0.22 1.44; In -0.75 -1.09 -2.14; In -0.06 -2.55 1.46; In 0.70 2.28 -1.78; O 2.97 -0.02 -0.29; O 0.45 -0.34 2.97; O 1.92 -2.02 1.31; O 0.08 0.63 -3.02; O -1.21 2.59 -1.22; O -2.68 -0.44 -1.71; O -0.46 -3.19 -0.66; O -2.24 1.16 2.13; O -1.82 -1.77 2.21; O 1.72 2.41 1.81", "its_own_atoms'_wavenumbers_cm⁻¹": [880, 536, 485, 352, 239, 180], "formation_energy_eV": {"r²SCAN": 1.0, "HSE06": 1.14, "DD-PBE0": 1.11, "HISS": 0.98, "HSE06, relaxed": 1.13}, "to_add_for_a_free_energy_eV": {"against": "0.2 bar of O₂"}}, {"charge": "−1", "starting_structures": "17, of which 14 trapped their charge on other atoms", "its_anions": [{"atom": "O", "its_metals_(and_how_many_O_each_has)": "Ga at 1.91 Å (5 O), Ga at 1.93 Å (5 O), In at 2.27 Å (6 O)", "Bader_charge_e": -1.06, "spin": 0.44}], "atoms_with_at_least_0.1_of_the_hole's_spin": [{"atom": "O", "its_metals_(and_how_many_O_each_has)": "Ga at 1.91 Å (5 O), Ga at 1.93 Å (5 O), In at 2.27 Å (6 O)", "Bader_charge_e": -1.06, "spin": 0.44, "is_the_defect's_own_atom": true}, {"atom": "O", "its_metals_(and_how_many_O_each_has)": "Ga at 1.94 Å (5 O), Ga at 1.98 Å (5 O), Ga at 2.02 Å (5 O)", "Bader_charge_e": -1.07, "spin": 0.42, "from_the_first_Å": 2.21, "is_the_defect's_own_atom": false}], "from_the_chosen_site_Å": 5.65, "film's_change": {"furthest_move": "O by 0.50 Å", "bonds_made": "1 Ga–O"}, "atoms_within_3.5_Å_xyz": "O 0.00 0.00 0.00; Ga -0.18 0.13 -1.89; Ga 1.52 -1.12 0.37; O 1.71 -0.15 -1.39; In 0.08 1.33 1.84; O 1.20 -0.53 2.17; O -2.06 0.74 -1.51; O -1.76 0.33 2.20; In -2.86 0.48 0.45; O -0.45 3.02 0.58; O -0.97 -1.44 -2.58; O 1.46 -2.92 0.14; O 2.24 1.76 1.75; O -0.07 1.64 -2.98", "formation_energy_eV": {"r²SCAN": 0.12, "HSE06": 0.43, "DD-PBE0": 0.05, "HISS": 0.16, "HSE06, relaxed": 0.39}, "of_which_the_images'_correction_in_r²SCAN_eV": 0.09, "the_hole_as_it_relaxed_in_HSE06_directly,_with_that_method's_lengths_and_spins": {"its_anions": [{"atom": "O", "its_metals_(and_how_many_O_each_has)": "Ga at 2.06 Å (5 O), In at 2.26 Å (6 O)", "spin": 0.83}], "atoms_with_at_least_0.1_of_the_hole's_spin": [{"atom": "O", "its_metals_(and_how_many_O_each_has)": "Ga at 2.06 Å (5 O), In at 2.26 Å (6 O)", "spin": 0.83, "is_the_defect's_own_atom": true}], "from_the_chosen_site_Å": 7.24, "from_the_other_charges'_forms_Å": {"0": 7.3, "−2": 1.6}, "film's_change": {"furthest_move": "O by 0.27 Å"}, "formation_energy_eV": {"HSE06, relaxed": 0.36}}}, {"charge": "−2", "starting_structures": "39", "it_is": "an oxide ion", "its_anions": [{"atom": "O", "its_metals_(and_how_many_O_each_has)": "Ga at 1.91 Å (5 O), Ga at 2.00 Å (5 O), In at 2.26 Å (6 O), In at 2.38 Å (6 O)", "Bader_charge_e": -1.32}], "from_the_chosen_site_Å": 5.95, "film's_change": {"furthest_move": "O by 0.59 Å", "move_over_0.5_Å": "1 O", "bonds_made": "1 Ga–O"}, "atoms_within_3.5_Å_xyz": "O 0.00 0.00 0.00; Ga 0.17 0.28 -1.88; Ga 1.76 -0.93 0.19; In 0.42 1.42 1.71; In -2.30 0.52 0.37; O 2.05 0.03 -1.43; O 1.55 -0.40 2.03; O -1.77 0.88 -1.68; O -1.46 0.59 2.30; O -0.62 -1.29 -2.69; O -0.08 3.11 0.43; O 1.77 -2.76 0.02; O -1.17 -2.84 1.37; O -3.12 -1.20 -0.62", "its_own_atoms'_wavenumbers_cm⁻¹": [571, 473, 291], "formation_energy_eV": {"r²SCAN": -1.1, "HSE06": -1.13, "DD-PBE0": -1.93, "HISS": -1.96, "HSE06, relaxed": -1.2}, "of_which_the_images'_correction_in_r²SCAN_eV": 0.39, "to_add_for_a_free_energy_eV": {"against": "0.2 bar of O₂", "100 °C": 0.39, "250 °C": 0.54}}], "between_the_charges'_forms_in_r²SCAN_Å": {"0 and −1": 6.9, "0 and −2": 6.6, "−1 and −2": 0.4}, "levels_from_the_conduction_edge_eV": {"(0/−2)": {"r²SCAN": -1.05, "HSE06": -1.13, "DD-PBE0": -1.52, "HISS": -1.47, "HSE06, relaxed": -1.16}, "(0/−1)": {"r²SCAN": -0.88, "HSE06": -0.7, "DD-PBE0": -1.06, "HISS": -0.82, "HSE06, relaxed": -0.77}, "(−1/−2)": {"r²SCAN": -1.23, "HSE06": -1.56, "DD-PBE0": -1.98, "HISS": -2.12, "HSE06, relaxed": -1.56}}, "those_levels_over_the_valence_edge_eV": {"(0/−2)": {"r²SCAN": 0.42, "HSE06": 1.42, "DD-PBE0": 1.98, "HISS": 2.1, "HSE06, relaxed": 1.47}, "(0/−1)": {"r²SCAN": 0.59, "HSE06": 1.85, "DD-PBE0": 2.44, "HISS": 2.75, "HSE06, relaxed": 1.86}, "(−1/−2)": {"r²SCAN": 0.25, "HSE06": 0.99, "DD-PBE0": 1.52, "HISS": 1.44, "HSE06, relaxed": 1.07}}, "correlation_energy_U,_the_second_electron's_level_less_the_first's_eV": {"r²SCAN": -0.34, "HSE06": -0.86, "DD-PBE0": -0.93, "HISS": -1.31, "HSE06, relaxed": -0.79}, "stablest_of_these_charges_at_the_conduction_edge,_before_any_hop": {"r²SCAN": "−2", "HSE06": "−2", "DD-PBE0": "−2", "HISS": "−2", "HSE06, relaxed": "−2"}, "those_methods_agree_on_it": true, "notes": ["At charge −2, this is the form into which it settled while its hops were searched, 0.43 eV under the first search's lowest in r²SCAN.", "At charge −1, r²SCAN's search also reached a form that is 0.23 eV lower, but isn't counted, as it traps its charge on other atoms."], "note_on_the_runs": "A run of rough relaxations has up to four, with the time of all and the steps of the longest.", "run_times": ["rough r²SCAN relaxations of a search, in our DFT code, 46 runs (180 to 181 atoms): 98 to 1,569 s each on 4 vCPUs (AMD EPYC, Intel Xeon).", "relaxations with a learned potential, and not DFT, 2 runs (181 atoms): 7 to 8 s each on one shared H100.", "r²SCAN relaxation and single point, in our DFT code, 5 runs (181 atoms): 192 to 635 s each on 8 vCPUs (AMD EPYC, Intel Xeon).", "single points in HSE06, DD-PBE0, HISS, with the search for lower states, in our DFT code, 5 runs (181 atoms): 42 to 129 s each on one H100.", "HSE06 relaxation and single point, in our DFT code, 7 runs (181 atoms): 25 to 63 s each on one H100.", "r²SCAN force constants by finite differences, in our DFT code, 4 runs (180 to 181 atoms): 183 to 701 s each on 8 vCPUs (AMD EPYC, Intel Xeon).", "the molecule O₂ in each method, in our DFT code (2 atoms): 256 s on 8 vCPUs (AMD EPYC).", "rough r²SCAN relaxations of a search, in our DFT code (180 atoms): 45 s on 8 vCPUs (AMD EPYC).", "r²SCAN relaxation and single point, in our DFT code (180 atoms): 12 s on one H200.", "single points in HSE06, DD-PBE0, HISS, with the search for lower states, in our DFT code (180 atoms): 46 s on one H200.", "HSE06 relaxation and single point, in our DFT code (180 atoms): 25 s on one H200.", "single points in r²SCAN, HSE06, DD-PBE0, HISS, with the search for lower states, in our DFT code (180 atoms): 130 s on one H200.", "single points in HSE06, with the search for lower states, in our DFT code (180 atoms): 44 s on one H200."]}